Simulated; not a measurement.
{"formula": "RbNiAsF6", "space_group": "P3", "property": "orbital make-up of the electronic states", "method": {"name": "r²SCAN+U (U = 2.4 eV on Ni), with Löwdin's projections of the states", "program": "our DFT code", "known_error": "In our tests on eleven compounds of Cr to Ni, VASP's U, which acts on other orbitals than our DFT code's, gave the d states 1 to 9 points more of the valence edge, in one made the lowest empty state another band's, and moved the d states' centre up by up to 0.4 eV and the anion's p down by up to 0.6 in the five where those were compared, while another choice of orbitals often changes a share by 10 to 60% of itself."}, "notes": ["Our DFT code projects the states on free atoms' orbitals, made orthogonal by Löwdin's method, and our own script averages over energy, so counts and shares are approximate.", "A shell's centre is the mean energy of the middle 80% of its filled states, over all its element's atoms, and its marks are the means around their 10% and 90% points. Its count includes its share of the bonds, so a formally empty shell has one too.", "What a shell has below the lowest energy that is counted, as in the 2s bands of N, O and F, is left out, so its count can be short.", "Energies are from the valence-band top, and states are counted down to −12 eV, or −17 for Rb 4p and As 4s. A shell may have gaps between its marks, so its centre is a mean and needn't be a level. Weight in a distant band can pull a mark far out, and the centre too.", "The U lowers the filled states of the shell that it acts on and raises the empty ones, so these figures depend on its size.", "The shares of the highest filled and the lowest empty state are means over any states that are degenerate with them. Those within 0.3 eV can differ, since a flatter band nearby can outweigh that state.", "The rest of the states lies in shells that aren't named, such as most elements' outer s, or in no orbital, as between the atoms. Most metals' empty p shells aren't projected on, so their neighbours' counts and shares take in part of that weight.", "These states are calculated without spin–orbit coupling, which would split Rb 4p.", "The remaining notes are on the crystal's structure and ground state.", "In our tests on five chlorides and bromides, the gap in r²SCAN with a U was up to 1.5 eV too narrow. We have tested no fluoride, whose gap may be several eV too narrow.", "r²SCAN+U can choose the wrong magnetic order, or give one to a crystal that really has none."], "caution": "The crystal's structure or ground state is in some doubt; see the notes after the results.", "values": {"filled_shells": {"Rb 4p": {"electrons_per_atom": 6.0, "centre_eV": -8.27, "lower_mark_eV": -8.3, "upper_mark_eV": -7.9}, "Ni 3d": {"electrons_per_atom": 8.1, "centre_eV": -2.3, "lower_mark_eV": -5.1, "upper_mark_eV": -0.9}, "As 4s": {"electrons_per_atom": 1.7, "centre_eV": -7.22, "lower_mark_eV": -10.3, "upper_mark_eV": -0.1}, "As 4p": {"electrons_per_atom": 1.2, "centre_eV": -5.17, "lower_mark_eV": -6.0, "upper_mark_eV": -1.9}, "F 2p": {"electrons_per_atom": 5.6, "centre_eV": -3.58, "lower_mark_eV": -5.9, "upper_mark_eV": -1.4}}, "shares_within_0.3_eV_of_the_valence_band_top_percent": {"F 2p": 62, "As 4s": 21, "Ni 3d": 12, "As 4p": 3, "the rest": 2}, "shares_within_0.3_eV_of_the_conduction_band_bottom_percent": {"Ni 3d": 84, "F 2p": 9, "As 4p": 5, "the rest": 3}, "shares_of_the_highest_filled_state_percent": {"F 2p": 58, "As 4s": 20, "Ni 3d": 18, "As 4p": 3, "the rest": 1}, "shares_of_the_lowest_empty_state_percent": {"Ni 3d": 80, "As 4p": 8, "F 2p": 7, "the rest": 4}, "other_spins_edge_below_the_valence_band_top_eV": 0.11, "other_spins_edge_above_the_conduction_band_bottom_eV": 0.79, "top_and_bottom_have_opposite_spins": false}, "structure": {"cell": {"a": 5.518, "c": 5.814}, "sites": [["Rb", "1a", 0, 0, 0], ["Ni", "1b", "1/3", "2/3", 0.4817], ["As", "1c", "2/3", "1/3", 0.4969], ["F", "3d", 0.0461, 0.3465, 0.6473], ["F", "3d", 0.4348, 0.4, 0.2938]], "relaxed_in": "r²SCAN+U (U = 2.4 eV on Ni)", "starting_structure": "a calculated one from the Alexandria database"}, "ground_state": {"method": "r²SCAN+U", "program": "our DFT code", "energy_above_hull_meV_per_atom": 135, "magnetic_order": "ferromagnetic", "kind_of_order_is_decided_in_this_method": false}, "notes_on_the_results": {"notes": ["The highest energy at which Rb 4p holds most of the states is −8.15 eV, and the next band begins 2.00 eV above that.", "The remaining notes are on the crystal's structure and ground state.", "The crystal's relaxation began in space group P1 with 9 atoms in the primitive cell, and ended within 0.03 Å of the higher symmetry of space group P3.", "Started from a learned potential's guess instead, DFT relaxes the crystal into another form, with space group C2 and 16.80 Å³ per atom, which is 3 meV per atom lower.", "The magnetic order is undecided, since the lowest states are too close to rank with confidence.", "The gap depends on the order: in r²SCAN+U and on the same k-points, another state, with opposed spins and no net moment, has a gap that is 0.09 eV wider."]}, "run_times": {"this_property": ["Our DFT code, r²SCAN+U single point with density of states (9 atoms, 180 k-points, 1,440-point k-mesh for the density of states, spin-polarised): 2.7 min on 16 vCPUs (Intel Xeon)."]}}